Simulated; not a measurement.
{"formula": "Sr2Pt4InAl3", "space_group": "P-4m2", "property": "optical response and colour of a metal", "method": {"name": "r²SCAN", "program": "dft", "known_error": "In our tests on 21 metals, its reflectance near 633 nm missed the measured one by 4 percentage points in the median, but by 19 to 28 in copper, TiN and AuAl₂, and in an earlier test by 38 in VN."}, "notes": ["The spectrum is that of independent particles, without local fields or spin–orbit coupling. The free electrons' damping isn't calculated, but taken as 0.1 eV. The transitions between bands are smeared by 0.1 eV, and their lifetimes, which would smooth peaks and dips, are left out.", "A reflectance is a flat surface's at normal incidence, and the colour is that of its mirror reflection in daylight. They and ε are means over polarisations. The film is free-standing and has that mean ε, and the sunlight is AM1.5G. The sphere is far smaller than the wavelength, and a value for a range is a mean over photon energy. The dip is the lowest clear local minimum from 390 to 750 nm, and its place is only rough.", "The lowest plasmon is taken as the first energy at which ε₁ rises through zero with an ε₂ under 2, or under 5 if that zero is sharp. The strongest peak of energy loss can lie far higher. Over 8 eV ε₁ often grazes zero, so the plasmon can be many eV wide, and another zero could have counted. Its energy hasn't been tested against measurement."], "values": {"unscreened_plasma_energy_of_free_electrons_eV": 5.0, "least_unscreened_plasma_energy_over_polarisations_eV": 3.51, "polarisation_of_plasmon_and_onset": "across c", "lowest_plasmon_eV": 12.08, "interband_onset_eV": null, "reflectance_percent": {"450 nm": 59, "550 nm": 67, "633 nm": 70, "650 nm": 70}, "permittivity_at_633_nm": {"ε1": -13, "ε2": 14}, "dip_in_reflectance": {"wavelength_nm": 400, "reflectance_percent": 37}, "interband_ε2": {"0.5 eV": 82, "0.75 eV": 52, "1 eV": 35, "1.25 eV": 27, "1.5 eV": 20, "2 eV": 13, "3 eV": 5.3, "5 eV": 4.8}, "plasmonic_quality_−ε1/ε2_at_633_nm": 0.9, "colour_CIELAB": {"L*": 86, "a*": -2, "b*": 9, "C*": 9}, "sunlight_absorbed_by_an_opaque_piece_percent": 31, "daylight_through_a_10_nm_film_percent": 34, "width_of_hyperbolic_range_eV": 0.0, "absorption_of_a_small_sphere_in_water_um2_per_um3": {"400 to 700 nm": 30, "700 to 1350 nm": 4.5}, "mean_interband_ε2_from_800_to_2500_nm": 40}, "structure": {"cell": {"a": 4.482, "c": 10.235}, "sites": [["Sr", "2g", 0, 0.5, 0.2391], ["Pt", "1a", 0, 0, 0], ["Pt", "1b", 0.5, 0.5, 0], ["Pt", "2g", 0, 0.5, 0.6415], ["In", "1c", 0.5, 0.5, 0.5], ["Al", "1d", 0, 0, 0.5], ["Al", "2g", 0, 0.5, 0.8859]], "relaxed_in": "r²SCAN", "starting_structure": "a calculated one from the Alexandria database"}, "ground_state": {"method": "r²SCAN", "program": "dft", "energy_above_hull_meV_per_atom": 33, "magnetic_order": "none"}, "notes_on_the_results": {"notes": ["The free electrons' plasma energy is 5.00 eV (5.6 across c and 3.5 along c). The plasmon is given for light polarised across c, where the crystal conducts best. That polarisation's ε₁ first rises through zero at 4.84 eV, but with an ε₂ of 4.0 that is too damped to count as a plasmon. With such a loss a zero counts only if its width is under a fifth of its energy, and this one's width is 3.67 eV. The lowest zero that is sharp, or has little loss, is the plasmon at 12.08 eV. By axis, the lowest plasmons are: none under 8 eV (a zero at 4.84 eV is too damped) across c and 7.28 eV (a zero at 0.48 eV is too damped) along c.", "Up to 8 eV, the mean ε₂ of the transitions between bands has local peaks of 7.5 at 3.4 eV and 5.1 at 5.2 eV. For light polarised across c, the ε₂ of the transitions between bands is already over 1 at 0.3 eV, the lowest energy that is looked at, so no onset is given. A clear window, in which it stays under 1 just above the plasmon, is looked for only where the plasmon lies under 5 eV.", "At 633 nm, depending on the polarisation, it reflects 67% across c and 75% along c, a contrast of 8 points.", "Between 0.5 and 5 eV, a small sphere of it in water absorbs with its most prominent peak at 2.86 eV, where its cross-section for each volume is 66 μm² per μm³ and ε is −3.4 + 3.2i for the polarisation that absorbs most. The sphere's plasmon needs ε₁ near −3.5 and a small ε₂.", "From 4.12 eV to 4.84 eV, ε₁ is negative for one polarisation and positive for another, and that is the widest of several such stretches. But to count as hyperbolic it has to be larger in size than ε₂ in both, and no such range is 0.05 eV wide. Within that stretch it comes nearest at 4.41 eV, where ε is −1.1 + 4.0i across c and 1.2 + 4.4i along c."]}, "run_times": {"this_property": ["r²SCAN single point with independent-particle optics (10 atoms, 294 k-points, 147-point k-mesh for the optics, 150 bands, k·p interpolation between the k-points): 95 s on 4 vCPUs (AMD EPYC)."]}}